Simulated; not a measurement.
{"formula": "KI", "space_group": "Fm-3m", "property": "sound speeds, the Debye temperature, and rough estimates of the thermal conductivity", "method": {"name": "Christoffel's equation for sound, starting from the crystal as relaxed in vdW-DF-cx", "program": "VASP 6.6.1", "run_in": "vdW-DF-cx", "by_quantity": ["Debye temperature, longitudinal speed of sound, transverse speed of sound: vdW-DF-cx, from the elastic constants"], "in_general": "The elastic constants, from strained cells in the ground state's own method, give the speeds and the Debye temperature. Cahill's model gives the conductivity of a glass, and Slack's formula a rough one for the crystal, with no scattering calculated and the anharmonicity guessed from Poisson's ratio. In our test on 51 measured crystals, with r²SCAN's elastic constants, Slack's was typically off by a factor of 2.6, either way. The ground state's own program gives the stresses. Our own scripts fit the elastic constants to them, and apply the published formulas."}, "values": {"longitudinal_sound_speed_of_a_polycrystal_in_km/s": 2.5, "shear_sound_speed_of_a_polycrystal_in_km/s": 1.41, "Debye_mean_of_the_sound_speeds_in_km/s": 1.48, "highest_sound_speed_in_any_direction_in_km/s": 3.08, "lowest_sound_speed_in_any_direction_in_km/s": 1.04, "acoustic_impedance_of_a_polycrystal_in_MRayl": 7.9, "Debye_temperature_from_the_elastic_constants_in_K": 125, "least_lattice_thermal_conductivity_at_300_K_by_Cahill's_model_in_W/(m_K)": 0.23, "lattice_thermal_conductivity_at_300_K_by_Slack's_formula_in_W/(m_K)": 1.5}, "structure": {"cell": {"a": 7.056}, "sites": [["K", "4a", 0, 0, 0], ["I", "4b", 0.5, 0.5, 0.5]], "relaxed_in": "vdW-DF-cx", "starting_structure": "a measured one from the Crystallography Open Database"}, "notes_on_the_results": {"notes": ["Sound, from the elastic constants by VASP's vdW-DF-cx: in a polycrystal 2.50 km/s lengthwise and 1.41 in shear, from a bulk modulus of 11.4 GPa, a shear modulus of 6.2 GPa and a density of 3.14 g/cm³. Its acoustic impedance is 7.9 MRayl.", "The three waves' speeds in km/s are 3.08, 1.04 and 1.04 along a. Over all directions they range from 1.04 to 3.08.", "Debye temperature: 125 K, from a mean speed of 1.48 km/s, which is over the single crystal's directions and weights the slowest waves most.", "Cahill's model gives 0.23 W/(m K) at 300 K for the conductivity that its lattice would have as a glass, which is roughly the least that it could have.", "Slack's formula gives 1.5 W/(m K) at 300 K, for 2 atoms in the primitive cell and a Grüneisen parameter of 1.59, which is only guessed from Poisson's ratio, 0.27. No scattering of phonons was calculated."]}, "run_times": {"this_calculation": ["The learned potential PET-OMat, finite-difference Hessian to precondition DFT's relaxation, 2 runs (2 atoms): 1 s each on 4 vCPUs (AMD EPYC).", "VASP, vdW-DF-cx relaxation in a fixed cell for the elastic constants, 2 runs (2 atoms, 6×6×6 k-mesh, 1 step): 16 to 17 s each on 16 vCPUs (AMD EPYC).", "Together these used 8.9 vCPU-minutes."]}}